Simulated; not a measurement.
{"formula": "NaCoHP2O7", "space_group": "P1", "property": "electric field gradients and quadrupole couplings", "method": {"name": "r²SCAN+U (U = 2.3 eV on Co)", "program": "dft", "known_error": "In our tests on 74 crystals, none a known magnet or with a U, 83 quadrupole couplings lay typically 10% from the measured ones, but small ones can be far off, and in four salts with nearly degenerate d orbitals Fe's Mössbauer splittings were mostly 1.6 to 3 times too large."}, "notes": ["The gradients are for atoms at rest. Vzz is the tensor's principal value of largest size. A coupling is the size of eQVzz/h, for the isotope's tabulated quadrupole moment Q (Stone, IAEA, INDC(NDS)-0833, 2021). A site's number counts its element's sites in the structure's order.", "The gradients are those of the magnetic state, whose order, uneven filling of the orbitals or slight distortion can give a site a gradient or an asymmetry that the structure's symmetry forbids. Where it makes a site's atoms differ, the largest is given. An NQR line leaves out the hyperfine field of that order, which would split it.", "Our tests had no ²H. Where water or a CH₃, NH₃ or NH₄ group turns, a measured coupling is an average, and can be far smaller.", "The remaining notes are on the crystal's structure and ground state.", "The crystal's structure is within 0.1 Å of space group P-1.", "In our tests on oxides, the gap in r²SCAN with a U missed measured ones by 0.5 eV on average, and was about as often too wide as too narrow.", "r²SCAN+U can choose the wrong magnetic order, or give one to a crystal that really has none."], "caution": "Some of these results are doubtful; see the notes after them.", "values": {"sites": {"Na1": {"Vzz_1e21_V_per_m2": 1.05, "asymmetry": 0.38, "Vzz_axis": "at 88° to its shortest bond (to O)", "isotope": "23Na", "quadrupole_coupling_size_MHz": 2.64, "highest_NQR_line_MHz": 1.35}, "Na2": {"Vzz_1e21_V_per_m2": 0.97, "asymmetry": 0.38, "Vzz_axis": "towards a neighbouring O", "isotope": "23Na", "quadrupole_coupling_size_MHz": 2.44, "highest_NQR_line_MHz": 1.25}, "Co1": {"Vzz_1e21_V_per_m2": 9.06, "asymmetry": 0.37, "isotope": "59Co", "quadrupole_coupling_size_MHz": 92.0, "highest_NQR_line_MHz": 19.4}, "Co2": {"Vzz_1e21_V_per_m2": 8.98, "asymmetry": 0.36, "isotope": "59Co", "quadrupole_coupling_size_MHz": 91.2, "highest_NQR_line_MHz": 19.3}, "H1": {"Vzz_1e21_V_per_m2": 1.41, "asymmetry": 0.23, "isotope": "2H", "quadrupole_coupling_size_MHz": 0.097, "highest_NQR_line_MHz": 0.078}, "H2": {"Vzz_1e21_V_per_m2": 1.4, "asymmetry": 0.23, "isotope": "2H", "quadrupole_coupling_size_MHz": 0.097, "highest_NQR_line_MHz": 0.078}, "P1": {"Vzz_1e21_V_per_m2": 5.63, "asymmetry": 0.4}, "P2": {"Vzz_1e21_V_per_m2": 5.71, "asymmetry": 0.42}, "P3": {"Vzz_1e21_V_per_m2": -5.47, "asymmetry": 0.88}, "P4": {"Vzz_1e21_V_per_m2": -5.49, "asymmetry": 0.88}, "O1": {"Vzz_1e21_V_per_m2": 10.4, "asymmetry": 0.94, "isotope": "17O", "quadrupole_coupling_size_MHz": 6.42, "highest_NQR_line_MHz": 1.71}, "O2": {"Vzz_1e21_V_per_m2": 8.81, "asymmetry": 0.33, "isotope": "17O", "quadrupole_coupling_size_MHz": 5.46, "highest_NQR_line_MHz": 1.6}, "O3": {"Vzz_1e21_V_per_m2": 8.44, "asymmetry": 0.54, "isotope": "17O", "quadrupole_coupling_size_MHz": 5.23, "highest_NQR_line_MHz": 1.49}, "O4": {"Vzz_1e21_V_per_m2": 8.46, "asymmetry": 0.33, "isotope": "17O", "quadrupole_coupling_size_MHz": 5.24, "highest_NQR_line_MHz": 1.54}, "O5": {"Vzz_1e21_V_per_m2": 8.48, "asymmetry": 0.33, "isotope": "17O", "quadrupole_coupling_size_MHz": 5.25, "highest_NQR_line_MHz": 1.54}, "O6": {"Vzz_1e21_V_per_m2": 8.32, "asymmetry": 0.52, "isotope": "17O", "quadrupole_coupling_size_MHz": 5.15, "highest_NQR_line_MHz": 1.47}, "O7": {"Vzz_1e21_V_per_m2": 8.8, "asymmetry": 0.31, "isotope": "17O", "quadrupole_coupling_size_MHz": 5.45, "highest_NQR_line_MHz": 1.6}, "O8": {"Vzz_1e21_V_per_m2": 10.4, "asymmetry": 0.94, "isotope": "17O", "quadrupole_coupling_size_MHz": 6.45, "highest_NQR_line_MHz": 1.72}, "O9": {"Vzz_1e21_V_per_m2": 8.95, "asymmetry": 0.2, "isotope": "17O", "quadrupole_coupling_size_MHz": 5.54, "highest_NQR_line_MHz": 1.65}, "O10": {"Vzz_1e21_V_per_m2": 8.87, "asymmetry": 0.39, "isotope": "17O", "quadrupole_coupling_size_MHz": 5.49, "highest_NQR_line_MHz": 1.6}, "O11": {"Vzz_1e21_V_per_m2": 13.7, "asymmetry": 0.35, "isotope": "17O", "quadrupole_coupling_size_MHz": 8.47, "highest_NQR_line_MHz": 2.48}, "O12": {"Vzz_1e21_V_per_m2": 13.7, "asymmetry": 0.35, "isotope": "17O", "quadrupole_coupling_size_MHz": 8.47, "highest_NQR_line_MHz": 2.49}, "O13": {"Vzz_1e21_V_per_m2": 8.77, "asymmetry": 0.37, "isotope": "17O", "quadrupole_coupling_size_MHz": 5.43, "highest_NQR_line_MHz": 1.59}, "O14": {"Vzz_1e21_V_per_m2": 8.96, "asymmetry": 0.17, "isotope": "17O", "quadrupole_coupling_size_MHz": 5.55, "highest_NQR_line_MHz": 1.65}}}, "structure": {"cell": {"a": 6.521, "b": 6.515, "c": 6.646, "alpha": 84.17, "beta": 66.75, "gamma": 87.57}, "sites": [["Na", "1a", 0, 0, 0], ["Na", "1a", 0.376, 0.6792, 0.5183], ["Co", "1a", -0.0286, 0.4895, 0.3727], ["Co", "1a", 0.4058, 0.1949, 0.1469], ["H", "1a", 0.1141, 0.6296, 0.9586], ["H", "1a", 0.2635, 0.0506, 0.561], ["P", "1a", -0.0508, -0.0177, 0.4809], ["P", "1a", 0.4308, 0.6997, 0.0364], ["P", "1a", 0.5236, 0.2189, 0.6251], ["P", "1a", 0.8557, 0.4614, 0.8926], ["O", "1a", -0.0378, 0.5492, 0.0409], ["O", "1a", 0.0269, 0.4559, 0.6621], ["O", "1a", 0.0539, 0.17, 0.3159], ["O", "1a", 0.0707, 0.9296, 0.6331], ["O", "1a", 0.3079, 0.7509, 0.8853], ["O", "1a", 0.3258, 0.5129, 0.2034], ["O", "1a", 0.3536, 0.226, 0.856], ["O", "1a", 0.4156, 0.1309, 0.4783], ["O", "1a", 0.4595, 0.8767, 0.1528], ["O", "1a", 0.6392, 0.4175, 0.5073], ["O", "1a", 0.6753, 0.6283, 0.878], ["O", "1a", 0.7039, 0.0516, 0.6388], ["O", "1a", 0.7403, 0.2625, 0.0092], ["O", "1a", 0.9223, 0.8059, 0.3625]], "relaxed_in": "r²SCAN+U (U = 2.3 eV on Co)", "starting_structure": "a calculated one from the Materials Project"}, "ground_state": {"method": "r²SCAN+U", "program": "dft", "energy_above_hull_meV_per_atom": 0, "magnetic_order": "antiferromagnetic"}, "notes_on_the_results": {"notes": ["Where the asymmetry is near 1, Vzz's sign and axis say little.", "The remaining notes are on the crystal's structure and ground state.", "The crystal's relaxation moved far from the starting structure.", "The electrons with a U may settle in several states, and this is the lowest that a search found in this cell."]}, "run_times": {"this_property": ["r²SCAN+U single point with electric field gradients (48 atoms, 80 k-points, spin-polarised): 2.7 min on 16 vCPUs (AMD EPYC)."]}}